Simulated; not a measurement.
{"material": "amorphous Ti₀.₉Zn₀.₁O₁.₃₈N₀.₃₅ on GaN", "family": "amorphous insulators on GaN and silicon carbide", "design": {"channel": "GaN", "host": "Ti", "guest": "Zn", "share": 0.1, "nitrogen": 0.2}, "what": "one periodic stack of amorphous Ti₀.₉Zn₀.₁O₁.₃₈N₀.₃₅ and GaN(0001), with two interfaces", "formula": "Ga120Ti38Zn4H18N136O65", "method": "Quenched from the melt with the learned potential PET-MAD, and partly relaxed in r²SCAN with the channel's inner planes held. The barriers use this stack's line-up, HSE06 edges for the channel, and dielectric-dependent PBE0 edges for the vibrating glass. The channel is two mirrored halves, whose backs are capped with hydrogen and face each other across a gap.", "check_against_measurements": {"summary": "Barriers for holes were compared with 18 photoemission values from three groups, mostly of simple oxides on GaN. A change of insulator within one group's values was 0.63 eV off, against 1.03 eV for predicting no change, but among the metal oxides alone it was hardly better than predicting no change. Barriers for electrons failed the same check (1.6 eV off, no better than no change), and oxynitrides, the interface's own dipole and the other properties are unchecked.", "properties": {"barrier for holes": {"bar": "missed, with an error in a change of 0.63 eV, where 0.5 was allowed and predicting no change gives 1.03", "least_change_taken_as_resolved": "0.65 eV"}}, "failed": {"barrier for electrons": "an error in a change of 1.63 eV, against a bar of 0.50 and 1.60 for predicting no change"}}, "known_limit": "Against 12 measured cases on GaN and SiC, ten of this method's conduction edges were within about 0.8 eV, as often high as low. MgO's was about 3 eV too low, and that of an oxide of Al and Ti 1.5 eV too high. So a change in the barrier for electrons between insulators was no better than predicting none.", "caveats": ["By our own rule, a cell is partly crystallised if its cations' strongest Bragg peak is over half a perfect crystal's. Glassy ones have 0.15 to 0.4 of it, and some lie between.", "The hybrid's gaps of these glasses can miss those of real films by about 2 eV either way. Silica's is 9.9 eV against a measured 8.9 (Afanas'ev and Stesmans, 2000), and MgO's barriers on GaN are 2.3 eV for holes and 0.1 for electrons, against a measured 1.2 and 2.8 (Supardan and colleagues, 2019)."], "against_photoemission": "This very pair wasn't compared. In the check's TiO₂ on GaN, the insulator's conduction edge over the channel's valence edge is 0.53 eV above one group's measured value, and the barrier for holes is 0.34 eV above one group's measured value. Nitrogen moves the valence edge, and this design may miss by another amount.", "quench_ps": 13.8, "partly_crystallised": false, "strongest_bragg_peak_of_the_cations": 0.209, "barriers_ev": {"electrons": 0.566, "holes": -0.304}, "r2scan_gap_at_one_k_point_ev": 2.024, "largest_force_left_ev_angstrom": 0.068, "structure_from_learned_potential": {"lattice_angstrom": [[9.567, 5.524, 0.0], [-9.567, 5.524, 0.0], [0.0, 0.0, 45.956]], "sites_fractional": [["Ga", 0.9991, 0.4988, 0.6101], ["Ga", 0.1644, 0.8351, 0.6091], ["Ga", 0.9968, 0.0, 0.6086], ["Ga", 0.1633, 0.3296, 0.6105], ["Ga", 0.3295, 0.6649, 0.6093], ["Ga", 0.3309, 0.1634, 0.6087], ["Ga", 0.4963, 0.4991, 0.6113], ["Ga", 0.6628, 0.8339, 0.606], ["Ga", 0.4973, 0.0008, 0.6104], ["Ga", 0.6673, 0.3387, 0.6128], ["Ga", 0.8322, 0.6671, 0.6106], ["Ga", 0.8346, 0.1695, 0.6123], ["N", 0.1643, 0.667, 0.5964], ["N", 0.3321, 0.9997, 0.5952], ["N", 0.1642, 0.1643, 0.5957], ["N", 0.3297, 0.4968, 0.5964], ["N", 0.4955, 0.8345, 0.5957], ["N", 0.4991, 0.3333, 0.597], ["N", 0.6634, 0.664, 0.5961], ["N", 0.8302, 0.0034, 0.5958], ["N", 0.6674, 0.1703, 0.5987], ["N", 0.8334, 0.502, 0.5968], ["N", 0.996, 0.8329, 0.5961], ["N", 0.9997, 0.3324, 0.5965], ["Ga", 0.1662, 0.6665, 0.5539], ["Ga", 0.3333, 1.0, 0.5534], ["Ga", 0.1666, 0.1667, 0.5535], ["Ga", 0.333, 0.4992, 0.554], ["Ga", 0.4987, 0.8337, 0.5534], ["Ga", 0.5007, 0.3337, 0.5544], ["Ga", 0.6663, 0.6652, 0.5537], ["Ga", 0.8335, 0.0017, 0.5535], ["Ga", 0.6673, 0.1677, 0.5551], ["Ga", 0.8332, 0.5001, 0.5543], ["Ga", 0.9992, 0.8329, 0.5537], ["Ga", 0.0, 0.333, 0.5541], ["N", 0.0, 0.5, 0.5401], ["N", 0.1667, 0.8333, 0.5401], ["N", 0.0, 0.0, 0.5401], ["N", 0.1667, 0.3333, 0.5401], ["N", 0.3333, 0.6667, 0.5401], ["N", 0.3333, 0.1667, 0.5401], ["N", 0.5, 0.5, 0.5401], ["N", 0.6667, 0.8333, 0.5401], ["N", 0.5, 0.0, 0.5401], ["N", 0.6667, 0.3333, 0.5401], ["N", 0.8333, 0.6667, 0.5401], ["N", 0.8333, 0.1667, 0.5401], ["Ga", 0.0, 0.5, 0.4975], ["Ga", 0.1667, 0.8333, 0.4975], ["Ga", 0.0, 0.0, 0.4975], ["Ga", 0.1667, 0.3333, 0.4975], ["Ga", 0.3333, 0.6667, 0.4975], ["Ga", 0.3333, 0.1667, 0.4975], ["Ga", 0.5, 0.5, 0.4975], ["Ga", 0.6667, 0.8333, 0.4975], ["Ga", 0.5, 0.0, 0.4975], ["Ga", 0.6667, 0.3333, 0.4975], ["Ga", 0.8333, 0.6667, 0.4975], ["Ga", 0.8333, 0.1667, 0.4975], ["N", 0.1667, 0.6667, 0.4836], ["N", 0.3333, 1.0, 0.4836], ["N", 0.1667, 0.1667, 0.4836], ["N", 0.3333, 0.5, 0.4836], ["N", 0.5, 0.8333, 0.4836], ["N", 0.5, 0.3333, 0.4836], ["N", 0.6667, 0.6667, 0.4836], ["N", 0.8333, 1.0, 0.4836], ["N", 0.6667, 0.1667, 0.4836], ["N", 0.8333, 0.5, 0.4836], ["N", 0.0, 0.8333, 0.4836], ["N", 1.0, 0.3333, 0.4836], ["Ga", 0.1667, 0.6667, 0.441], ["Ga", 0.3333, 1.0, 0.441], ["Ga", 0.1667, 0.1667, 0.441], ["Ga", 0.3333, 0.5, 0.441], ["Ga", 0.5, 0.8333, 0.441], ["Ga", 0.5, 0.3333, 0.441], ["Ga", 0.6667, 0.6667, 0.441], ["Ga", 0.8333, 1.0, 0.441], ["Ga", 0.6667, 0.1667, 0.441], ["Ga", 0.8333, 0.5, 0.441], ["Ga", 0.0, 0.8333, 0.441], ["Ga", 1.0, 0.3333, 0.441], ["N", 0.0, 0.5, 0.4271], ["N", 0.1667, 0.8333, 0.4271], ["N", 0.0, 0.0, 0.4271], ["N", 0.1667, 0.3333, 0.4271], ["N", 0.3333, 0.6667, 0.4271], ["N", 0.3333, 0.1667, 0.4271], ["N", 0.5, 0.5, 0.4271], ["N", 0.6667, 0.8333, 0.4271], ["N", 0.5, 0.0, 0.4271], ["N", 0.6667, 0.3333, 0.4271], ["N", 0.8333, 0.6667, 0.4271], ["N", 0.8333, 0.1667, 0.4271], ["Ga", 0.0, 0.5, 0.3845], ["Ga", 0.1667, 0.8333, 0.3845], ["Ga", 0.0, 0.0, 0.3845], ["Ga", 0.1667, 0.3333, 0.3845], ["Ga", 0.3333, 0.6667, 0.3845], ["Ga", 0.3333, 0.1667, 0.3845], ["Ga", 0.5, 0.5, 0.3845], ["Ga", 0.6667, 0.8333, 0.3845], ["Ga", 0.5, 0.0, 0.3845], ["Ga", 0.6667, 0.3333, 0.3845], ["Ga", 0.8333, 0.6667, 0.3845], ["Ga", 0.8333, 0.1667, 0.3845], ["N", 0.1667, 0.6667, 0.3705], ["N", 0.3333, 1.0, 0.3705], ["N", 0.1667, 0.1667, 0.3705], ["N", 0.3333, 0.5, 0.3705], ["N", 0.5, 0.8333, 0.3705], ["N", 0.5, 0.3333, 0.3705], ["N", 0.6667, 0.6667, 0.3705], ["N", 0.8333, 1.0, 0.3705], ["N", 0.6667, 0.1667, 0.3705], ["N", 0.8333, 0.5, 0.3705], ["N", 0.0, 0.8333, 0.3705], ["N", 1.0, 0.3333, 0.3705], ["H", 0.3333, 1.0, 0.3483], ["H", 0.1667, 0.1667, 0.3483], ["H", 0.3333, 0.5, 0.3483], ["H", 0.5, 0.8333, 0.3483], ["H", 0.6667, 0.6667, 0.3483], ["H", 0.6667, 0.1667, 0.3483], ["H", 0.8333, 0.5, 0.3483], ["H", 0.0, 0.8333, 0.3483], ["H", 1.0, 0.3333, 0.3483], ["Ga", 0.0018, 0.5054, 0.0008], ["Ga", 0.1667, 0.8345, 0.0009], ["Ga", 0.0028, 0.005, 0.0014], ["Ga", 0.1684, 0.3361, 0.0018], ["Ga", 0.3335, 0.6694, 0.0028], ["Ga", 0.3305, 0.1676, 0.9986], ["Ga", 0.4977, 0.4971, 0.9997], ["Ga", 0.6669, 0.8357, 0.002], ["Ga", 0.501, 0.0011, 0.9994], ["Ga", 0.6659, 0.3361, 0.0002], ["Ga", 0.8322, 0.6724, 0.9975], ["Ga", 0.8351, 0.1717, 0.0006], ["N", 0.1672, 0.6694, 0.0153], ["N", 0.3344, 0.0031, 0.0127], ["N", 0.1684, 0.1694, 0.0144], ["N", 0.3356, 0.5028, 0.0148], ["N", 0.5002, 0.8355, 0.0148], ["N", 0.4967, 0.3315, 0.0139], ["N", 0.6634, 0.6651, 0.0133], ["N", 0.836, 0.0051, 0.0146], ["N", 0.6674, 0.1702, 0.0137], ["N", 0.8333, 0.5056, 0.0125], ["N", 0.9999, 0.8353, 0.0136], ["N", 0.0003, 0.3369, 0.0141], ["Ga", 0.1666, 0.6669, 0.0573], ["Ga", 0.3339, 0.0009, 0.056], ["Ga", 0.1675, 0.1669, 0.0569], ["Ga", 0.3343, 0.5004, 0.057], ["Ga", 0.5002, 0.834, 0.057], ["Ga", 0.4991, 0.3328, 0.0564], ["Ga", 0.6663, 0.6658, 0.0562], ["Ga", 0.8341, 0.0011, 0.0569], ["Ga", 0.6667, 0.1671, 0.0564], ["Ga", 0.8333, 0.5012, 0.0559], ["Ga", 0.9996, 0.8329, 0.0563], ["Ga", 0.9998, 0.3337, 0.0567], ["N", 0.0, 0.5, 0.0704], ["N", 0.1667, 0.8333, 0.0704], ["N", 0.0, 0.0, 0.0704], ["N", 0.1667, 0.3333, 0.0704], ["N", 0.3333, 0.6667, 0.0704], ["N", 0.3333, 0.1667, 0.0704], ["N", 0.5, 0.5, 0.0704], ["N", 0.6667, 0.8333, 0.0704], ["N", 0.5, 0.0, 0.0704], ["N", 0.6667, 0.3333, 0.0704], ["N", 0.8333, 0.6667, 0.0704], ["N", 0.8333, 0.1667, 0.0704], ["Ga", 0.0, 0.5, 0.113], ["Ga", 0.1667, 0.8333, 0.113], ["Ga", 0.0, 0.0, 0.113], ["Ga", 0.1667, 0.3333, 0.113], ["Ga", 0.3333, 0.6667, 0.113], ["Ga", 0.3333, 0.1667, 0.113], ["Ga", 0.5, 0.5, 0.113], ["Ga", 0.6667, 0.8333, 0.113], ["Ga", 0.5, 0.0, 0.113], ["Ga", 0.6667, 0.3333, 0.113], ["Ga", 0.8333, 0.6667, 0.113], ["Ga", 0.8333, 0.1667, 0.113], ["N", 0.1667, 0.6667, 0.127], ["N", 0.3333, 1.0, 0.127], ["N", 0.1667, 0.1667, 0.127], ["N", 0.3333, 0.5, 0.127], ["N", 0.5, 0.8333, 0.127], ["N", 0.5, 0.3333, 0.127], ["N", 0.6667, 0.6667, 0.127], ["N", 0.8333, 1.0, 0.127], ["N", 0.6667, 0.1667, 0.127], ["N", 0.8333, 0.5, 0.127], ["N", 0.0, 0.8333, 0.127], ["N", 1.0, 0.3333, 0.127], ["Ga", 0.1667, 0.6667, 0.1695], ["Ga", 0.3333, 1.0, 0.1695], ["Ga", 0.1667, 0.1667, 0.1695], ["Ga", 0.3333, 0.5, 0.1695], ["Ga", 0.5, 0.8333, 0.1695], ["Ga", 0.5, 0.3333, 0.1695], ["Ga", 0.6667, 0.6667, 0.1695], ["Ga", 0.8333, 1.0, 0.1695], ["Ga", 0.6667, 0.1667, 0.1695], ["Ga", 0.8333, 0.5, 0.1695], ["Ga", 0.0, 0.8333, 0.1695], ["Ga", 1.0, 0.3333, 0.1695], ["N", 0.0, 0.5, 0.1835], ["N", 0.1667, 0.8333, 0.1835], ["N", 0.0, 0.0, 0.1835], ["N", 0.1667, 0.3333, 0.1835], ["N", 0.3333, 0.6667, 0.1835], ["N", 0.3333, 0.1667, 0.1835], ["N", 0.5, 0.5, 0.1835], ["N", 0.6667, 0.8333, 0.1835], ["N", 0.5, 0.0, 0.1835], ["N", 0.6667, 0.3333, 0.1835], ["N", 0.8333, 0.6667, 0.1835], ["N", 0.8333, 0.1667, 0.1835], ["Ga", 0.0, 0.5, 0.2261], ["Ga", 0.1667, 0.8333, 0.2261], ["Ga", 0.0, 0.0, 0.2261], ["Ga", 0.1667, 0.3333, 0.2261], ["Ga", 0.3333, 0.6667, 0.2261], ["Ga", 0.3333, 0.1667, 0.2261], ["Ga", 0.5, 0.5, 0.2261], ["Ga", 0.6667, 0.8333, 0.2261], ["Ga", 0.5, 0.0, 0.2261], ["Ga", 0.6667, 0.3333, 0.2261], ["Ga", 0.8333, 0.6667, 0.2261], ["Ga", 0.8333, 0.1667, 0.2261], ["N", 0.1667, 0.6667, 0.24], ["N", 0.3333, 1.0, 0.24], ["N", 0.1667, 0.1667, 0.24], ["N", 0.3333, 0.5, 0.24], ["N", 0.5, 0.8333, 0.24], ["N", 0.5, 0.3333, 0.24], ["N", 0.6667, 0.6667, 0.24], ["N", 0.8333, 1.0, 0.24], ["N", 0.6667, 0.1667, 0.24], ["N", 0.8333, 0.5, 0.24], ["N", 0.0, 0.8333, 0.24], ["N", 1.0, 0.3333, 0.24], ["H", 0.3333, 1.0, 0.2622], ["H", 0.1667, 0.1667, 0.2622], ["H", 0.3333, 0.5, 0.2622], ["H", 0.5, 0.8333, 0.2622], ["H", 0.6667, 0.6667, 0.2622], ["H", 0.6667, 0.1667, 0.2622], ["H", 0.8333, 0.5, 0.2622], ["H", 0.0, 0.8333, 0.2622], ["H", 1.0, 0.3333, 0.2622], ["Ti", 0.8554, 0.875, 0.9409], ["Ti", 0.727, 0.0368, 0.8112], ["O", 0.2015, 0.7533, 0.807], ["O", 0.6865, 0.3834, 0.6521], ["O", 0.557, 0.4097, 0.8978], ["N", 0.2075, 0.4517, 0.7912], ["N", 0.1684, 0.2226, 0.8131], ["O", 0.9044, 0.2286, 0.8188], ["O", 0.1699, 0.8128, 0.9609], ["N", 0.4431, 0.0471, 0.8632], ["Ti", 0.1469, 0.3525, 0.8855], ["Ti", 0.6869, 0.0204, 0.9425], ["O", 0.1844, 0.792, 0.8598], ["O", 0.4836, 0.1737, 0.9169], ["O", 0.9269, 0.5147, 0.8272], ["O", 0.3409, 0.6597, 0.6491], ["O", 0.6237, 0.0573, 0.9062], ["O", 0.0499, 0.6572, 0.908], ["O", 0.1642, 0.2919, 0.6506], ["Ti", 0.2419, 0.6662, 0.8776], ["O", 0.6849, 0.5783, 0.7775], ["Ti", 0.3649, 0.9146, 0.8334], ["O", 0.1757, 0.3523, 0.962], ["O", 0.9383, 0.3786, 0.7582], ["O", 0.6717, 0.029, 0.7292], ["O", 0.7579, 0.2718, 0.7073], ["Ti", 0.9613, 0.9937, 0.7385], ["O", 0.8673, 0.1955, 0.6526], ["O", 0.6125, 0.6693, 0.8584], ["Ti", 0.353, 0.7977, 0.7255], ["Ti", 0.5005, 0.3194, 0.9384], ["O", 0.989, 0.5318, 0.7021], ["O", 0.0054, 0.4947, 0.6498], ["N", 0.837, 0.971, 0.6977], ["O", 0.0143, 0.0174, 0.9604], ["O", 0.8247, 0.7165, 0.9589], ["Ti", 0.5851, 0.2596, 0.716], ["N", 0.1764, 0.4797, 0.9141], ["O", 0.6636, 0.6954, 0.6917], ["Ti", 0.06, 0.8082, 0.8902], ["N", 0.477, 0.6326, 0.8045], ["O", 0.0148, 0.8155, 0.8017], ["O", 0.325, 0.4216, 0.862], ["O", 0.9582, 0.9913, 0.6482], ["Ti", 0.0497, 0.5501, 0.7399], ["O", 0.7563, 0.2861, 0.8643], ["O", 0.46, 0.4616, 0.959], ["Ti", 0.3268, 0.5119, 0.9431], ["N", 0.4878, 0.7908, 0.6991], ["O", 0.121, 0.9953, 0.7533], ["N", 0.4841, 0.4908, 0.6538], ["Ti", 0.8007, 0.8326, 0.668], ["N", 0.333, 0.0287, 0.8039], ["O", 0.7888, 0.8363, 0.7474], ["O", 0.9575, 0.236, 0.8798], ["O", 0.7129, 0.975, 0.851], ["Ti", 0.262, 0.144, 0.7234], ["Ti", 0.3293, 0.4264, 0.8191], ["Ti", 0.17, 0.8535, 0.7785], ["O", 0.5321, 0.938, 0.8141], ["O", 0.8384, 0.1859, 0.9589], ["Ti", 0.6543, 0.8641, 0.7214], ["O", 0.4471, 0.505, 0.7514], ["O", 0.3176, 0.1709, 0.9569], ["O", 0.6982, 0.8737, 0.9626], ["Ti", 0.163, 0.0734, 0.9285], ["O", 0.7291, 0.8764, 0.8028], ["N", 0.7951, 0.9729, 0.913], ["Ti", 0.2923, 0.173, 0.7958], ["Zn", 0.5789, 0.2528, 0.8772], ["O", 0.3214, 0.7907, 0.9104], ["O", 0.9965, 0.2827, 0.6999], ["O", 0.0245, 0.5181, 0.9606], ["O", 0.323, 0.1536, 0.6497], ["N", 0.9535, 0.1386, 0.7583], ["Ti", 0.8203, 0.1941, 0.7468], ["Ti", 0.6469, 0.721, 0.7775], ["O", 0.1784, 0.2139, 0.9072], ["Ti", 0.0564, 0.2706, 0.7917], ["Ti", 0.9762, 0.1294, 0.6778], ["Ti", 0.7773, 0.0742, 0.8847], ["O", 0.1138, 0.4819, 0.8594], ["O", 0.0882, 0.0782, 0.704], ["Ti", 0.4933, 0.687, 0.6693], ["O", 0.3211, 0.6552, 0.9617], ["N", 0.4434, 0.3538, 0.8053], ["Ti", 0.1649, 0.6771, 0.9402], ["O", 0.1665, 0.8484, 0.6488], ["O", 0.3533, 0.913, 0.7545], ["Zn", 0.1168, 0.6713, 0.6711], ["N", 0.6039, 0.4261, 0.7079], ["O", 0.583, 0.2683, 0.7563], ["N", 0.2435, 0.6136, 0.738], ["O", 0.3372, 0.2374, 0.7575], ["Ti", 0.5007, 0.5264, 0.8817], ["O", 0.5288, 0.7704, 0.7549], ["O", 0.822, 0.6819, 0.6516], ["Ti", 0.9046, 0.353, 0.6804], ["Ti", 0.4188, 0.9955, 0.9014], ["Ti", 0.0266, 0.7068, 0.8291], ["Ti", 0.5531, 0.7688, 0.8357], ["Ti", 0.3299, 0.989, 0.6702], ["O", 0.4722, 0.0038, 0.6502], ["Ti", 0.5317, 0.4101, 0.7674], ["O", 0.4523, 0.5918, 0.9115], ["O", 0.3036, 0.3127, 0.7039], ["O", 0.2324, 0.9809, 0.9053], ["Ti", 0.6565, 0.5119, 0.673], ["Zn", 0.0119, 0.3482, 0.9437], ["O", 0.6396, 0.3474, 0.9606], ["Ti", 0.3263, 0.3132, 0.6666], ["O", 0.9425, 0.7486, 0.8603], ["O", 0.528, 0.9924, 0.9604], ["N", 0.3927, 0.1118, 0.7043], ["O", 0.256, 0.8234, 0.6961], ["Ti", 0.9207, 0.367, 0.8463], ["O", 0.6514, 0.8241, 0.6467], ["O", 0.0606, 0.7069, 0.7531], ["N", 0.3909, 0.7411, 0.854], ["Ti", 0.3545, 0.5847, 0.767], ["O", 0.7019, 0.1311, 0.7796], ["O", 0.99, 0.9022, 0.9124], ["Zn", 0.4976, 0.0747, 0.7765]]}, "structure_after_r2scan": {"lattice_angstrom": [[9.567, 5.524, 0.0], [-9.567, 5.524, 0.0], [0.0, 0.0, 45.956]], "sites_fractional": [["Ga", 0.9998, 0.496, 0.6107], ["Ga", 0.1666, 0.8333, 0.61], ["Ga", 0.9982, 0.9981, 0.6087], ["Ga", 0.1652, 0.3276, 0.6111], ["Ga", 0.3297, 0.6627, 0.61], ["Ga", 0.3316, 0.1604, 0.609], ["Ga", 0.4973, 0.4962, 0.6113], ["Ga", 0.6642, 0.8321, 0.6063], ["Ga", 0.4992, 0.9994, 0.611], ["Ga", 0.6674, 0.336, 0.6123], ["Ga", 0.8342, 0.665, 0.6104], ["Ga", 0.837, 0.1678, 0.6131], ["N", 0.1649, 0.6648, 0.5966], ["N", 0.334, 0.9974, 0.5955], ["N", 0.1655, 0.1626, 0.5958], ["N", 0.3308, 0.4957, 0.5967], ["N", 0.4962, 0.8321, 0.5961], ["N", 0.4991, 0.3308, 0.5968], ["N", 0.6651, 0.6624, 0.5961], ["N", 0.8316, 0.0017, 0.596], ["N", 0.6694, 0.1682, 0.5988], ["N", 0.8348, 0.4997, 0.5967], ["N", 0.9988, 0.8315, 0.5963], ["N", 0.0013, 0.3301, 0.5968], ["Ga", 0.1662, 0.6663, 0.5542], ["Ga", 0.3335, 0.9997, 0.5537], ["Ga", 0.1668, 0.1667, 0.5537], ["Ga", 0.333, 0.4991, 0.5543], ["Ga", 0.4985, 0.8335, 0.5537], ["Ga", 0.5004, 0.3333, 0.5544], ["Ga", 0.6663, 0.665, 0.5538], ["Ga", 0.8336, 0.0017, 0.5537], ["Ga", 0.6676, 0.1673, 0.5553], ["Ga", 0.8336, 0.4999, 0.5544], ["Ga", 0.9999, 0.8328, 0.5539], ["Ga", 0.0003, 0.3327, 0.5545], ["N", 0.0, 0.5, 0.5401], ["N", 0.1667, 0.8333, 0.5401], ["N", 0.0, 0.0, 0.5401], ["N", 0.1667, 0.3333, 0.5401], ["N", 0.3333, 0.6667, 0.5401], ["N", 0.3333, 0.1667, 0.5401], ["N", 0.5, 0.5, 0.5401], ["N", 0.6667, 0.8333, 0.5401], ["N", 0.5, 0.0, 0.5401], ["N", 0.6667, 0.3333, 0.5401], ["N", 0.8333, 0.6667, 0.5401], ["N", 0.8333, 0.1667, 0.5401], ["Ga", 0.0, 0.5, 0.4975], ["Ga", 0.1667, 0.8333, 0.4975], ["Ga", 0.0, 0.0, 0.4975], ["Ga", 0.1667, 0.3333, 0.4975], ["Ga", 0.3333, 0.6667, 0.4975], ["Ga", 0.3333, 0.1667, 0.4975], ["Ga", 0.5, 0.5, 0.4975], ["Ga", 0.6667, 0.8333, 0.4975], ["Ga", 0.5, 0.0, 0.4975], ["Ga", 0.6667, 0.3333, 0.4975], ["Ga", 0.8333, 0.6667, 0.4975], ["Ga", 0.8333, 0.1667, 0.4975], ["N", 0.1667, 0.6667, 0.4836], ["N", 0.3333, 1.0, 0.4836], ["N", 0.1667, 0.1667, 0.4836], ["N", 0.3333, 0.5, 0.4836], ["N", 0.5, 0.8333, 0.4836], ["N", 0.5, 0.3333, 0.4836], ["N", 0.6667, 0.6667, 0.4836], ["N", 0.8333, 1.0, 0.4836], ["N", 0.6667, 0.1667, 0.4836], ["N", 0.8333, 0.5, 0.4836], ["N", 0.0, 0.8333, 0.4836], ["N", 1.0, 0.3333, 0.4836], ["Ga", 0.1667, 0.6667, 0.441], ["Ga", 0.3333, 1.0, 0.441], ["Ga", 0.1667, 0.1667, 0.441], ["Ga", 0.3333, 0.5, 0.441], ["Ga", 0.5, 0.8333, 0.441], ["Ga", 0.5, 0.3333, 0.441], ["Ga", 0.6667, 0.6667, 0.441], ["Ga", 0.8333, 1.0, 0.441], ["Ga", 0.6667, 0.1667, 0.441], ["Ga", 0.8333, 0.5, 0.441], ["Ga", 0.0, 0.8333, 0.441], ["Ga", 1.0, 0.3333, 0.441], ["N", 0.0, 0.5, 0.4271], ["N", 0.1667, 0.8333, 0.4271], ["N", 0.0, 0.0, 0.4271], ["N", 0.1667, 0.3333, 0.4271], ["N", 0.3333, 0.6667, 0.4271], ["N", 0.3333, 0.1667, 0.4271], ["N", 0.5, 0.5, 0.4271], ["N", 0.6667, 0.8333, 0.4271], ["N", 0.5, 0.0, 0.4271], ["N", 0.6667, 0.3333, 0.4271], ["N", 0.8333, 0.6667, 0.4271], ["N", 0.8333, 0.1667, 0.4271], ["Ga", 0.0, 0.5, 0.3845], ["Ga", 0.1667, 0.8333, 0.3845], ["Ga", 0.0, 0.0, 0.3845], ["Ga", 0.1667, 0.3333, 0.3845], ["Ga", 0.3333, 0.6667, 0.3845], ["Ga", 0.3333, 0.1667, 0.3845], ["Ga", 0.5, 0.5, 0.3845], ["Ga", 0.6667, 0.8333, 0.3845], ["Ga", 0.5, 0.0, 0.3845], ["Ga", 0.6667, 0.3333, 0.3845], ["Ga", 0.8333, 0.6667, 0.3845], ["Ga", 0.8333, 0.1667, 0.3845], ["N", 0.1667, 0.6667, 0.3705], ["N", 0.3333, 1.0, 0.3705], ["N", 0.1667, 0.1667, 0.3705], ["N", 0.3333, 0.5, 0.3705], ["N", 0.5, 0.8333, 0.3705], ["N", 0.5, 0.3333, 0.3705], ["N", 0.6667, 0.6667, 0.3705], ["N", 0.8333, 1.0, 0.3705], ["N", 0.6667, 0.1667, 0.3705], ["N", 0.8333, 0.5, 0.3705], ["N", 0.0, 0.8333, 0.3705], ["N", 1.0, 0.3333, 0.3705], ["H", 0.3333, 1.0, 0.3483], ["H", 0.1667, 0.1667, 0.3483], ["H", 0.3333, 0.5, 0.3483], ["H", 0.5, 0.8333, 0.3483], ["H", 0.6667, 0.6667, 0.3483], ["H", 0.6667, 0.1667, 0.3483], ["H", 0.8333, 0.5, 0.3483], ["H", 0.0, 0.8333, 0.3483], ["H", 1.0, 0.3333, 0.3483], ["Ga", 0.0024, 0.5048, 0.0006], ["Ga", 0.1674, 0.8337, 0.0006], ["Ga", 0.0033, 0.0044, 0.0012], ["Ga", 0.1685, 0.3356, 0.0017], ["Ga", 0.3338, 0.6684, 0.0023], ["Ga", 0.3313, 0.1673, 0.9984], ["Ga", 0.4974, 0.4961, 0.9995], ["Ga", 0.6677, 0.8354, 0.0015], ["Ga", 0.502, 0.0008, 0.9991], ["Ga", 0.6661, 0.3358, 0.0], ["Ga", 0.8326, 0.6718, 0.9976], ["Ga", 0.8356, 0.1715, 0.0004], ["N", 0.168, 0.669, 0.0153], ["N", 0.3353, 0.0027, 0.0127], ["N", 0.1691, 0.169, 0.0144], ["N", 0.3359, 0.5023, 0.0149], ["N", 0.5008, 0.8348, 0.0145], ["N", 0.4972, 0.3312, 0.014], ["N", 0.6636, 0.6648, 0.0133], ["N", 0.8366, 0.0048, 0.0146], ["N", 0.6679, 0.1701, 0.0137], ["N", 0.8338, 0.5051, 0.0126], ["N", 0.0009, 0.8351, 0.0137], ["N", 0.0007, 0.3365, 0.0143], ["Ga", 0.1667, 0.6669, 0.0571], ["Ga", 0.334, 0.0009, 0.0558], ["Ga", 0.1675, 0.1669, 0.0567], ["Ga", 0.3343, 0.5004, 0.0569], ["Ga", 0.5002, 0.8338, 0.0567], ["Ga", 0.4991, 0.3328, 0.0563], ["Ga", 0.6662, 0.6658, 0.056], ["Ga", 0.8341, 0.0011, 0.0567], ["Ga", 0.6667, 0.1671, 0.0562], ["Ga", 0.8333, 0.5012, 0.0557], ["Ga", 0.9997, 0.833, 0.0562], ["Ga", 0.9998, 0.3336, 0.0566], ["N", 0.0, 0.5, 0.0704], ["N", 0.1667, 0.8333, 0.0704], ["N", 0.0, 0.0, 0.0704], ["N", 0.1667, 0.3333, 0.0704], ["N", 0.3333, 0.6667, 0.0704], ["N", 0.3333, 0.1667, 0.0704], ["N", 0.5, 0.5, 0.0704], ["N", 0.6667, 0.8333, 0.0704], ["N", 0.5, 0.0, 0.0704], ["N", 0.6667, 0.3333, 0.0704], ["N", 0.8333, 0.6667, 0.0704], ["N", 0.8333, 0.1667, 0.0704], ["Ga", 0.0, 0.5, 0.113], ["Ga", 0.1667, 0.8333, 0.113], ["Ga", 0.0, 0.0, 0.113], ["Ga", 0.1667, 0.3333, 0.113], ["Ga", 0.3333, 0.6667, 0.113], ["Ga", 0.3333, 0.1667, 0.113], ["Ga", 0.5, 0.5, 0.113], ["Ga", 0.6667, 0.8333, 0.113], ["Ga", 0.5, 0.0, 0.113], ["Ga", 0.6667, 0.3333, 0.113], ["Ga", 0.8333, 0.6667, 0.113], ["Ga", 0.8333, 0.1667, 0.113], ["N", 0.1667, 0.6667, 0.127], ["N", 0.3333, 1.0, 0.127], ["N", 0.1667, 0.1667, 0.127], ["N", 0.3333, 0.5, 0.127], ["N", 0.5, 0.8333, 0.127], ["N", 0.5, 0.3333, 0.127], ["N", 0.6667, 0.6667, 0.127], ["N", 0.8333, 1.0, 0.127], ["N", 0.6667, 0.1667, 0.127], ["N", 0.8333, 0.5, 0.127], ["N", 0.0, 0.8333, 0.127], ["N", 1.0, 0.3333, 0.127], ["Ga", 0.1667, 0.6667, 0.1695], ["Ga", 0.3333, 1.0, 0.1695], ["Ga", 0.1667, 0.1667, 0.1695], ["Ga", 0.3333, 0.5, 0.1695], ["Ga", 0.5, 0.8333, 0.1695], ["Ga", 0.5, 0.3333, 0.1695], ["Ga", 0.6667, 0.6667, 0.1695], ["Ga", 0.8333, 1.0, 0.1695], ["Ga", 0.6667, 0.1667, 0.1695], ["Ga", 0.8333, 0.5, 0.1695], ["Ga", 0.0, 0.8333, 0.1695], ["Ga", 1.0, 0.3333, 0.1695], ["N", 0.0, 0.5, 0.1835], ["N", 0.1667, 0.8333, 0.1835], ["N", 0.0, 0.0, 0.1835], ["N", 0.1667, 0.3333, 0.1835], ["N", 0.3333, 0.6667, 0.1835], ["N", 0.3333, 0.1667, 0.1835], ["N", 0.5, 0.5, 0.1835], ["N", 0.6667, 0.8333, 0.1835], ["N", 0.5, 0.0, 0.1835], ["N", 0.6667, 0.3333, 0.1835], ["N", 0.8333, 0.6667, 0.1835], ["N", 0.8333, 0.1667, 0.1835], ["Ga", 0.0, 0.5, 0.2261], ["Ga", 0.1667, 0.8333, 0.2261], ["Ga", 0.0, 0.0, 0.2261], ["Ga", 0.1667, 0.3333, 0.2261], ["Ga", 0.3333, 0.6667, 0.2261], ["Ga", 0.3333, 0.1667, 0.2261], ["Ga", 0.5, 0.5, 0.2261], ["Ga", 0.6667, 0.8333, 0.2261], ["Ga", 0.5, 0.0, 0.2261], ["Ga", 0.6667, 0.3333, 0.2261], ["Ga", 0.8333, 0.6667, 0.2261], ["Ga", 0.8333, 0.1667, 0.2261], ["N", 0.1667, 0.6667, 0.24], ["N", 0.3333, 1.0, 0.24], ["N", 0.1667, 0.1667, 0.24], ["N", 0.3333, 0.5, 0.24], ["N", 0.5, 0.8333, 0.24], ["N", 0.5, 0.3333, 0.24], ["N", 0.6667, 0.6667, 0.24], ["N", 0.8333, 1.0, 0.24], ["N", 0.6667, 0.1667, 0.24], ["N", 0.8333, 0.5, 0.24], ["N", 0.0, 0.8333, 0.24], ["N", 1.0, 0.3333, 0.24], ["H", 0.3333, 1.0, 0.2622], ["H", 0.1667, 0.1667, 0.2622], ["H", 0.3333, 0.5, 0.2622], ["H", 0.5, 0.8333, 0.2622], ["H", 0.6667, 0.6667, 0.2622], ["H", 0.6667, 0.1667, 0.2622], ["H", 0.8333, 0.5, 0.2622], ["H", 0.0, 0.8333, 0.2622], ["H", 1.0, 0.3333, 0.2622], ["Ti", 0.8579, 0.8728, 0.9408], ["Ti", 0.7308, 0.0281, 0.8101], ["O", 0.2074, 0.7526, 0.8072], ["O", 0.6813, 0.3782, 0.6513], ["O", 0.5545, 0.4027, 0.8978], ["N", 0.2168, 0.4435, 0.7891], ["N", 0.1628, 0.2132, 0.8118], ["O", 0.9062, 0.2248, 0.8179], ["O", 0.1724, 0.8119, 0.9609], ["N", 0.4441, 0.0421, 0.8639], ["Ti", 0.1469, 0.3478, 0.8851], ["Ti", 0.6901, 0.0203, 0.9422], ["O", 0.1875, 0.7883, 0.8597], ["O", 0.4849, 0.1676, 0.9178], ["O", 0.9326, 0.5116, 0.8268], ["O", 0.3348, 0.6566, 0.6502], ["O", 0.6277, 0.0554, 0.906], ["O", 0.0477, 0.6551, 0.9085], ["O", 0.1714, 0.2889, 0.6509], ["Ti", 0.2449, 0.6624, 0.8767], ["O", 0.6989, 0.5686, 0.785], ["Ti", 0.3687, 0.9137, 0.8326], ["O", 0.1748, 0.3496, 0.9622], ["O", 0.9585, 0.3658, 0.7593], ["O", 0.6852, 0.0251, 0.7263], ["O", 0.7728, 0.2775, 0.7087], ["Ti", 0.9683, 0.9829, 0.7392], ["O", 0.8743, 0.1902, 0.6535], ["O", 0.614, 0.6654, 0.8591], ["Ti", 0.3704, 0.7959, 0.7279], ["Ti", 0.5016, 0.3156, 0.938], ["O", 0.0208, 0.5258, 0.7026], ["O", 0.0112, 0.4887, 0.6502], ["N", 0.8486, 0.9593, 0.6986], ["O", 0.0159, 0.0146, 0.9604], ["O", 0.8268, 0.7147, 0.9592], ["Ti", 0.5962, 0.2625, 0.7161], ["N", 0.1752, 0.4745, 0.9141], ["O", 0.666, 0.6897, 0.6914], ["Ti", 0.0628, 0.8063, 0.8899], ["N", 0.4786, 0.628, 0.805], ["O", 0.019, 0.811, 0.801], ["O", 0.3242, 0.4147, 0.862], ["O", 0.9625, 0.985, 0.6483], ["Ti", 0.0647, 0.5417, 0.7411], ["O", 0.759, 0.2836, 0.8641], ["O", 0.4586, 0.4575, 0.9593], ["Ti", 0.3261, 0.5071, 0.9428], ["N", 0.4954, 0.7825, 0.699], ["O", 0.1398, 0.0044, 0.7568], ["N", 0.485, 0.4871, 0.6537], ["Ti", 0.8046, 0.8261, 0.6678], ["N", 0.3347, 0.0275, 0.8044], ["O", 0.7939, 0.8196, 0.7477], ["O", 0.9581, 0.2305, 0.8788], ["O", 0.7181, 0.9693, 0.8503], ["Ti", 0.2739, 0.1519, 0.7238], ["Ti", 0.3224, 0.407, 0.8189], ["Ti", 0.1722, 0.8447, 0.7774], ["O", 0.5352, 0.9378, 0.8143], ["O", 0.8396, 0.1843, 0.9591], ["Ti", 0.6595, 0.8517, 0.7217], ["O", 0.5002, 0.5331, 0.7541], ["O", 0.3187, 0.1686, 0.9572], ["O", 0.7005, 0.8725, 0.9624], ["Ti", 0.1652, 0.0704, 0.9284], ["O", 0.7249, 0.865, 0.802], ["N", 0.8002, 0.9741, 0.9133], ["Ti", 0.2786, 0.1556, 0.7929], ["Zn", 0.5787, 0.2446, 0.8771], ["O", 0.3201, 0.7852, 0.9104], ["O", 0.0019, 0.2688, 0.7012], ["O", 0.026, 0.5164, 0.9608], ["O", 0.3257, 0.1478, 0.6496], ["N", 0.952, 0.1216, 0.7585], ["Ti", 0.8225, 0.1838, 0.7454], ["Ti", 0.6554, 0.7006, 0.7769], ["O", 0.182, 0.2125, 0.9075], ["Ti", 0.0532, 0.2676, 0.7896], ["Ti", 0.9838, 0.1196, 0.6785], ["Ti", 0.7787, 0.0686, 0.8838], ["O", 0.1162, 0.4766, 0.8591], ["O", 0.0969, 0.0701, 0.7056], ["Ti", 0.4958, 0.6821, 0.6689], ["O", 0.3217, 0.6514, 0.9615], ["N", 0.4392, 0.3379, 0.8067], ["Ti", 0.1652, 0.6753, 0.9399], ["O", 0.1779, 0.8421, 0.6497], ["O", 0.3585, 0.9124, 0.7552], ["Zn", 0.156, 0.6647, 0.6705], ["N", 0.6155, 0.427, 0.7075], ["O", 0.5929, 0.2685, 0.7571], ["N", 0.2575, 0.6122, 0.7396], ["O", 0.3511, 0.2519, 0.7571], ["Ti", 0.4995, 0.5204, 0.8814], ["O", 0.5327, 0.7766, 0.7544], ["O", 0.8245, 0.6769, 0.6512], ["Ti", 0.9194, 0.349, 0.6813], ["Ti", 0.4198, 0.9894, 0.9018], ["Ti", 0.0304, 0.7041, 0.8289], ["Ti", 0.5569, 0.7631, 0.8352], ["Ti", 0.3374, 0.9842, 0.6713], ["O", 0.4805, 0.0027, 0.651], ["Ti", 0.5435, 0.4019, 0.7717], ["O", 0.452, 0.5861, 0.9115], ["O", 0.3067, 0.3163, 0.7043], ["O", 0.2343, 0.9776, 0.9056], ["Ti", 0.66, 0.5095, 0.6722], ["Zn", 0.0122, 0.3468, 0.943], ["O", 0.6409, 0.3467, 0.9606], ["Ti", 0.3321, 0.308, 0.667], ["O", 0.9464, 0.7468, 0.8597], ["O", 0.5308, 0.992, 0.9604], ["N", 0.4026, 0.1184, 0.7047], ["O", 0.2777, 0.8254, 0.6973], ["Ti", 0.9218, 0.3618, 0.8458], ["O", 0.6546, 0.8209, 0.6468], ["O", 0.0642, 0.6976, 0.7528], ["N", 0.3951, 0.7377, 0.8541], ["Ti", 0.3713, 0.5827, 0.7683], ["O", 0.7055, 0.1224, 0.7781], ["O", 0.9928, 0.8993, 0.9125], ["Zn", 0.5023, 0.0721, 0.7769]]}, "definitions": "The barrier for holes is the channel's valence edge less the insulator's, and that for electrons is the insulator's conduction edge less the channel's. By our own rule, the glass's valence edge passes over one filled level for every 20 anions, which in oxides usually puts it 0.2 to 0.7 eV under the highest, and with nitrogen can put it further. Its conduction edge passes over up to as many empty levels that are spread over fewer than ten atoms.", "run_times": ["r²SCAN and HSE06 on the channel's crystal (4 atoms): 11 s on 16 vCPUs (Intel Xeon).", "melt, quench and vibrations of the glass with PET-MAD, 6 runs (109 atoms): 2,944 to 3,206 s each on 4 vCPUs (AMD EPYC).", "r²SCAN relaxation of the glass in the DFT code, 6 runs (109 atoms): 180 to 364 s each on 16 vCPUs (AMD EPYC).", "levels of the glass in the DFT code, once with HSE06 and twice with dielectric-dependent PBE0, 6 runs (109 atoms): 330 to 1,039 s each on 16 vCPUs (AMD EPYC, Intel Xeon).", "melt and quench of the insulator on the channel with PET-MAD, 10 runs (291 atoms): 1,472 to 1,752 s each on 16 vCPUs (AMD EPYC).", "r²SCAN relaxation of the stack in the DFT code, 10 runs (381 atoms): 394 to 645 s each on 16 vCPUs (AMD EPYC, Intel Xeon)."]}